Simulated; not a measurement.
{"formula": "Ti5NbSn2", "space_group": "I4/mmm", "property": "Mössbauer parameters", "of": {"nucleus": "119Sn"}, "method": {"name": "r²SCAN", "program": "dft", "known_error": "In our tests its isomer shifts missed 27 measured ones by 0.12 mm/s on average, and its splittings were typically a quarter off, and too large for tin(II)."}, "notes": ["The parameters are for atoms at rest. Velocities are for the γ ray of 23.87 keV. The splitting has the sign of eQVzz, for the excited level's tabulated quadrupole moment Q of −132 mb (Stone, IAEA, INDC(NDS)-0833, 2021).", "The hyperfine field rests on the calculated magnetic order, leaves out its orbital and dipolar parts, and isn't given as a value. At Sb in Pd₂MnSb it was 15% too large (Phys. Rev. C 13, OSTI 7362589).", "The isomer shift is against CaSnO₃ or SnO₂, from the density at the nucleus by a straight line that is fitted to the measured shifts of 27 sites. How well it ranks similar crystals hasn't been tested.", "Spin–orbit coupling is left out, which can move the gradients at and beside Sn. In our tests it moved some heavy elements' by next to nothing, and Bi's in Bi₂Se₃ by over half.", "The gradients are those of the magnetic state, whose order, uneven filling of the orbitals or slight distortion can give a site a gradient or an asymmetry that the structure's symmetry forbids.", "Where the asymmetry is near 1, the signs and Vzz's axis say little.", "The remaining notes are on the crystal's structure and ground state.", "r²SCAN can give a metal moments that are too large, or that the real one lacks, and can choose the wrong order."], "caution": "The crystal's structure or ground state is in some doubt; see the notes after the results.", "structure": {"cell": {"a": 6.197, "c": 7.506}, "sites": [["Ti", "2a", 0, 0, 0], ["Ti", "8f", 0.25, 0.25, 0.25], ["Nb", "2b", 0, 0, 0.5], ["Sn", "4c", 0, 0.5, 0]], "relaxed_in": "r²SCAN", "starting_structure": "a calculated one from the Alexandria database"}, "values": {"sites": {"Sn": {"isomer_shift_mm_per_s": 1.48, "quadrupole_splitting_mm_per_s": -0.29, "Vzz_1e21_V_per_m2": 3.08, "asymmetry": 0.9, "Vzz_axis": "along c", "contact_hyperfine_field_T": null}}}, "ground_state": {"method": "r²SCAN", "program": "dft", "energy_above_hull_meV_per_atom": 40, "magnetic_order": "ferromagnetic"}, "notes_on_the_results": {"notes": ["At Sn the calculation gives a contact hyperfine field of −9.1 T, counted as positive along the crystal's net spin moment.", "By Löwdin's projections, Sn's valence shell holds 1.33 s and 3.35 p electrons, of which the p orbital along the axis of Vzz holds 1.06 electrons, and the two across it 1.14 each on average. These counts move charge from anions to cations, so they compare only between sites with like neighbours, and to about 0.03 electron. In our tests an imbalance of under 0.2 electron followed the gradient poorly. In a few test crystals an s electron was worth about +3.6 mm/s of shift, and a p electron −0.4.", "The remaining notes are on the crystal's structure and ground state.", "Another structure of this formula, one from OQMD in space group P-4m2, lies 11 meV per atom below the crystal."]}, "run_times": {"this_property": ["r²SCAN single point with electric field gradients, 2 runs (8 atoms, spin-polarised): 28 s (11×11×11 k-mesh) and 45 s (14×14×14 k-mesh) on 16 vCPUs (AMD EPYC).", "r²SCAN single point (8 atoms, 9×9×9 k-mesh, spin-polarised): 63 s on 4 vCPUs (AMD EPYC).", "Together these used 24 vCPU-minutes."]}}